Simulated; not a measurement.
{"formula": "Ba2AgGa", "space_group": "P4/mmm", "property": "relaxed structure and formation energy", "method": {"name": "r²SCAN", "program": "dft", "known_error": "On alloys and other crystals with few anions or none in our tests, it missed measured formation enthalpies by 0.05 eV per atom and volumes by 1.5% on average. Its competing phases and elements may have used any of our builds. Put on one zero, their energies agreed within 0.13 meV per atom in nine of ten, but about one magnetic run in fifty ended in another state."}, "notes": ["A learned potential took the relaxation's first steps, and DFT finished it. No distortion of lower symmetry was looked for, except any that an order of spins or orbitals brings, so the crystal may be unstable against one.", "The hull is built from a list of measured and predicted phases of these elements, in the same method. Most of those were relaxed by a learned potential and then loosely by DFT, which in a few left the potential's cell as it was.", "In our tests the cohesive energies of 22 transition metals missed by 0.4 eV per atom on average, and a compound carries its elements' errors in proportion.", "The states at the Fermi level are averaged over about 0.1 eV.", "The formation energy is relative to bcc Ba, fcc Ag and α-Ga.", "Our list of phases has no other structure of this formula, so none was compared."], "structure": {"cell": {"a": 5.847, "c": 3.97}, "sites": [["Ba", "2e", 0, 0.5, 0.5], ["Ag", "1a", 0, 0, 0], ["Ga", "1c", 0.5, 0.5, 0]], "relaxed_in": "r²SCAN", "before_relaxation": {"source": "a calculated one from the Alexandria database", "space_group": "P4/mmm", "cell": {"a": 5.88, "c": 4.021}, "sites": [["Ba", "2e", 0, 0.5, 0.5], ["Ag", "1a", 0, 0, 0], ["Ga", "1c", 0.5, 0.5, 0]]}}, "values": {"formation_energy_eV_per_atom": -0.3, "energy_above_hull_meV_per_atom": 77, "cohesive_energy_eV_per_atom": 2.75, "band_gap_eV": 0.0, "states_at_fermi_level_per_eV_per_atom": 0.53, "unenhanced_sommerfeld_coefficient_mJ_per_K2_per_mol_of_atoms": 1.26, "density_g_per_cm3": 5.53, "volume_Å3_per_atom": 33.93, "magnetic_order": "none", "dimensions_of_bonding": 3, "is_polar": false, "nearest_neighbours_Å": {"Ba–Ag": 3.53, "Ba–Ga": 3.53}, "neighbours": {"Ba": "4 Ag at 3.53 Å, 4 Ga at 3.53 Å and 6 Ba (2 at 3.97 and 4 at 4.13 Å)", "Ag": "8 Ba at 3.53 Å", "Ga": "8 Ba at 3.53 Å"}, "shortest_distances_of_other_pairs_Å": {"Ag–Ag": 3.97, "Ga–Ga": 3.97}, "lowest_mixture_of_other_formulas": [{"formula": "BaAg", "space_group": "Pnma", "share_of_atoms": 0.5, "formation_energy_eV_per_atom": -0.267, "structure_is_from": "the Materials Project"}, {"formula": "Ba8Ga7", "space_group": "P2_13", "share_of_atoms": 0.288, "formation_energy_eV_per_atom": -0.468, "structure_is_from": "the Materials Project"}, {"formula": "Ba5Ga6", "space_group": "P6_3/mcm", "share_of_atoms": 0.211, "formation_energy_eV_per_atom": -0.515, "structure_is_from": "the Materials Project"}], "energy_above_that_mixture_meV_per_atom": 77}, "notes_on_the_results": {"notes": ["No lower state came from starting with parallel or opposed spins."]}, "run_times": {"relaxation_and_ground_state": ["The learned potential PET-MAD, first guess at the structure, which DFT may not use (4 atoms): 15 s on 4 vCPUs (AMD EPYC).", "r²SCAN single point, 10 runs: from 10 s (4 atoms, 250 k-points, light settings) to 36 s (8 atoms, 160 k-points, spin-polarised, light settings) on 4 vCPUs (Intel Xeon), summing to 3.4 min.", "r²SCAN relaxation (4 atoms, 300 k-points, 4 steps): 18 s on 4 vCPUs (Intel Xeon).", "r²SCAN relaxation (4 atoms, 1,536 k-points, 5 steps): 20 s on 16 vCPUs (Intel Xeon).", "r²SCAN single point with band energies (4 atoms, 320 k-points, bands at 165 k-points): 20 s on 4 vCPUs (Intel Xeon).", "Together these used 22 vCPU-minutes."]}}